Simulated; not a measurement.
{"material": "amorphous SiO₂/largely crystalline HfO₂ with an oxide layer of 50% Ca and 50% Ce, at 10.9×10¹⁴ cations/cm²", "family": "thinner and thicker dipole layers between amorphous silica and largely crystalline hafnia", "design": {"dopant": "Ca", "codopant": "Ce", "share": 50, "cations": 12}, "added_cations_1e14_per_cm2": {"Ca": 5.44, "Ce": 5.44}, "method": "Learned potentials made this structure. NEP89 quenched the two films, and PET-MAD relaxed them, and then, with every mass set to 25 u, melted the middle of the stack at 5000 K, held it at 3200 K for 4.5 ps, cooled it to 1400 K in 9 ps and then to 100 K, and relaxed it. r²SCAN at 500 eV (PAW, Γ point, dipole correction) then relaxed it for up to 12 steps, towards 0.12 eV/Å. Atoms tagged 0 stayed where the potentials put them, and those tagged 2 moved as one body. The undoped stacks' and crystalline oxides' values were calculated beforehand in the DFT code, with the same PAW files. A threshold shift is the vacuum step of a blank, which is the same stack with a layer of HfO₂, less this stack's. The blank's layer has as many cations as this one. What HSE06 adds to the blank is taken from a blank with eight. No cell was tested for whether bonds still join the silica to the hafnia.", "check_against_measurements": "At this dose the method failed its check. With La, Al and Y, mean shifts from the blank were 0.37 V off, where predicting no shift gives 0.29, though the three came out in the measured order. From the stack with no layer, which wasn't the check's zero, they were 0.20 V off. The measured values were interpolated or scaled from other doses, and the other elements and quantities are unchecked at this one. No measured shift was compared for Ca. No measured shift was compared for Ce.", "limits": "There is no silicon channel, gate metal or fixed charge, and the layer was put at the interface by hand. The potentials have no explicit long-range electrostatics. PET-MAD's energies favour large dipoles more than r²SCAN's do, so it probably exaggerates differences between layers. The slab's free faces can set its gap. The melt's height is fixed by an assumed volume for each oxide, which the added thickness mostly repeats.", "note": "This is one small glass. Its step scatters from glass to glass by 0.6 to 1.2 V, depending on the layer, so only the mean of many is a prediction. A state's shares are as the DFT code divides it among the atoms, and another division would give other shares.", "zero_of_the_shifts": "The blank only adds HfO₂ to HfO₂, which should shift nothing, yet its vacuum step lies 0.41 ± 0.05 V from that of the stack with no layer, for an unknown cause. So the zero of these shifts is unsure by about that much, and those from the blank were mostly more negative than the measured ones.", "threshold_shift_of_all_cells_V": {"mean": -0.842, "standard_error": 0.06, "cells": 122, "mean_from_the_stack_with_no_layer": -0.416}, "r2SCAN": {"vacuum_step_hafnia_less_silica_eV": -1.002, "slab_gap_eV": 1.643, "highest_filled_state_shares": {"O": 0.94, "Si": 0.0, "Hf": 0.04, "Ce": 0.02, "Ca": 0.0}, "lowest_empty_state_shares": {"O": 0.04, "Si": 0.0, "Hf": 0.0, "Ce": 0.96, "Ca": 0.0}, "threshold_shift_V": -0.876, "largest_force_left_eV_per_angstrom": 0.092, "dopants": {"Ca": {"effective_coordination_number": 5.27, "oxygen_bond_angstrom": 2.365, "share_of_its_oxygens_on_Si": 0.62, "share_of_its_oxygens_on_Hf": 0.31}, "Ce": {"effective_coordination_number": 5.71, "oxygen_bond_angstrom": 2.272, "share_of_its_oxygens_on_Si": 0.28, "share_of_its_oxygens_on_Hf": 0.59}}, "Si_O_Si_bridges": 41, "oxygens_on_one_Si": 14, "O_O_bonds": 0}, "structure_from_the_learned_potentials": {"cell_angstrom": [10.5, 10.5, 30.0], "elements": "O O O O O O Si O O O O Si O Si O O O O O O Si Si O O O Si O O Si Si O O Si O O O Si Si O O O Si O Si O Si O O O O O Si Si Si O O Si Si O Si O Si O Si O O O Si O O O Si O O O Hf O O O Hf Hf Hf O O O Hf Hf O O O O O O O O O O O Hf O O Hf O Hf O Hf O O Hf Hf O O Hf O O Hf Hf Hf O O O O O Hf Hf Hf O O O O O O Hf O O O Hf Hf O O Hf Hf O O O O O Ce O Ce Ca O O Ca O O O Ca O Ce Ce Ce O Ca O O O O O Ca Ca Ce O O", "tags": "100011010110110101000100011010111101001101001011100110001101101100100010121122221211212212122221111112212112212121122112222121111212211211122212111111111111111111111111111111", "positions_angstrom": [[1.936, 2.98, 18.887], [0.661, 9.747, 8.027], [6.392, 0.08, 5.762], [7.056, 6.276, 7.652], [8.494, 10.43, 10.698], [6.696, 4.32, 9.602], [3.548, 4.322, 8.274], [10.13, 1.768, 11.482], [1.014, 5.761, 5.404], [2.378, 8.204, 9.48], [5.815, 7.297, 12.847], [2.032, 4.522, 5.703], [9.861, 8.149, 9.84], [6.045, 8.963, 9.649], [0.21, 8.219, 5.909], [8.745, 2.039, 9.264], [8.786, 9.761, 6.752], [3.499, 5.528, 9.41], [6.623, 9.384, 8.176], [3.448, 2.837, 8.921], [7.683, 5.137, 8.583], [6.664, 5.985, 13.404], [4.848, 4.446, 7.305], [6.923, 8.059, 5.827], [3.56, 4.6, 5.051], [10.206, 6.551, 9.427], [7.508, 2.424, 11.44], [0.083, 6.417, 7.816], [1.804, 9.725, 9.186], [8.781, 2.547, 7.776], [3.763, 9.222, 12.986], [0.829, 6.097, 10.478], [8.704, 8.812, 10.845], [3.66, 6.981, 14.283], [0.452, 0.403, 5.649], [2.241, 2.17, 11.716], [10.4, 6.648, 6.205], [6.131, 1.59, 6.33], [1.176, 0.437, 13.221], [4.958, 7.721, 9.388], [1.228, 3.154, 5.254], [4.626, 1.645, 15.6], [7.602, 1.926, 6.889], [0.953, 1.858, 6.215], [2.14, 8.826, 16.792], [5.069, 4.354, 5.698], [8.786, 5.78, 9.589], [5.402, 10.139, 10.472], [6.912, 4.912, 12.209], [2.431, 1.623, 6.825], [10.278, 2.245, 7.269], [1.068, 1.048, 11.732], [8.69, 1.519, 10.771], [3.51, 1.493, 8.017], [5.62, 2.829, 5.378], [5.017, 1.381, 7.483], [4.243, 7.704, 12.912], [6.515, 3.733, 11.144], [8.871, 6.285, 5.719], [3.574, 7.142, 9.898], [1.267, 10.272, 10.648], [7.275, 6.494, 6.06], [3.482, 6.981, 11.56], [4.082, 5.441, 14.823], [2.263, 4.556, 7.315], [8.531, 4.134, 7.644], [7.274, 8.203, 10.427], [10.399, 9.663, 6.582], [6.222, 5.468, 5.305], [3.064, 0.186, 8.826], [1.339, 1.351, 15.761], [7.186, 9.444, 6.641], [0.881, 1.319, 21.321], [4.008, 10.153, 24.937], [7.035, 9.219, 17.766], [9.108, 7.53, 20.807], [9.245, 2.506, 22.935], [7.505, 7.713, 24.891], [7.51, 10.156, 24.939], [5.756, 3.754, 24.519], [5.83, 5.171, 20.37], [7.507, 1.096, 23.414], [8.911, 6.179, 19.296], [5.65, 4.352, 18.44], [4.006, 2.46, 24.886], [5.64, 1.919, 20.438], [4.011, 6.34, 23.413], [9.258, 10.476, 23.125], [0.912, 8.877, 20.535], [4.005, 4.903, 24.945], [3.77, 1.205, 21.28], [2.251, 2.5, 22.934], [0.511, 4.9, 24.949], [9.253, 7.754, 22.933], [5.76, 10.477, 23.122], [9.25, 8.668, 19.061], [3.54, 2.723, 16.257], [7.617, 8.946, 20.959], [2.199, 3.24, 20.924], [7.371, 6.402, 21.361], [3.582, 8.82, 20.396], [5.76, 9.005, 24.511], [5.753, 2.504, 22.931], [2.268, 7.148, 20.628], [7.506, 4.905, 24.949], [8.953, 2.584, 20.636], [9.586, 7.107, 16.409], [0.501, 2.458, 24.889], [9.255, 3.755, 24.523], [0.701, 9.048, 18.328], [5.759, 5.224, 23.129], [4.266, 6.497, 21.288], [7.508, 6.343, 23.419], [5.941, 7.042, 19.314], [9.16, 3.424, 18.765], [2.261, 9.002, 24.512], [0.511, 6.337, 23.416], [7.789, 10.281, 19.382], [0.198, 3.753, 20.905], [2.267, 7.749, 22.927], [7.5, 2.462, 24.892], [4.015, 7.711, 24.885], [9.259, 5.228, 23.137], [2.178, 10.427, 20.747], [4.007, 1.091, 23.412], [3.771, 3.544, 18.055], [7.056, 1.689, 18.806], [2.318, 5.156, 20.116], [0.394, 6.508, 21.305], [0.516, 7.708, 24.883], [1.442, 7.114, 18.678], [2.259, 5.222, 23.126], [9.258, 9.007, 24.517], [4.337, 3.682, 20.624], [5.723, 10.229, 19.988], [0.509, 10.149, 24.942], [5.633, 8.303, 20.844], [7.25, 3.151, 17.42], [9.503, 0.959, 19.47], [2.256, 10.474, 23.123], [0.506, 1.09, 23.416], [2.257, 3.754, 24.519], [4.074, 1.636, 14.056], [5.76, 7.753, 22.927], [7.096, 3.628, 20.683], [7.711, 5.093, 16.832], [5.006, 3.26, 11.356], [1.955, 2.758, 14.331], [6.049, 2.274, 16.063], [0.27, 5.02, 19.033], [0.967, 7.938, 11.879], [7.52, 1.17, 21.288], [8.88, 2.744, 16.25], [4.287, 10.075, 18.166], [0.37, 4.126, 14.12], [8.053, 6.388, 14.108], [3.566, 5.344, 16.347], [9.314, 8.377, 14.5], [1.056, 8.187, 14.259], [0.052, 1.723, 17.534], [2.355, 9.775, 14.868], [9.342, 4.821, 15.435], [9.302, 8.521, 12.302], [1.66, 6.686, 16.216], [10.131, 10.245, 17.075], [1.905, 0.131, 18.795], [4.476, 1.843, 18.687], [0.53, 4.665, 16.9], [5.684, 5.325, 14.554], [3.005, 4.304, 11.446], [4.478, 1.017, 11.869], [7.788, 7.247, 17.683], [4.313, 0.118, 16.054], [3.273, 4.499, 13.756]]}, "structure_after_r2SCAN": {"cell_angstrom": [10.5, 10.5, 30.0], "elements": "O O O O O O Si O O O O Si O Si O O O O O O Si Si O O O Si O O Si Si O O Si O O O Si Si O O O Si O Si O Si O O O O O Si Si Si O O Si Si O Si O Si O Si O O O Si O O O Si O O O Hf O O O Hf Hf Hf O O O Hf Hf O O O O O O O O O O O Hf O O Hf O Hf O Hf O O Hf Hf O O Hf O O Hf Hf Hf O O O O O Hf Hf Hf O O O O O O Hf O O O Hf Hf O O Hf Hf O O O O O Ce O Ce Ca O O Ca O O O Ca O Ce Ce Ce O Ca O O O O O Ca Ca Ce O O", "tags": "100011010110110101000100011010111101001101001011100110001101101100100010121122221211212212122221111112212112212121122112222121111212211211122212111111111111111111111111111111", "positions_angstrom": [[1.671, 2.162, 18.45], [0.661, 9.747, 8.027], [6.392, 0.08, 5.762], [7.056, 6.276, 7.652], [8.403, 10.347, 10.633], [6.672, 4.314, 9.57], [3.548, 4.322, 8.274], [9.986, 1.678, 11.48], [1.014, 5.761, 5.404], [2.365, 8.186, 9.484], [5.671, 7.1, 12.834], [2.032, 4.522, 5.703], [9.826, 8.094, 9.844], [6.018, 8.91, 9.625], [0.21, 8.219, 5.909], [8.722, 2.006, 9.248], [8.786, 9.761, 6.752], [3.459, 5.514, 9.37], [6.623, 9.384, 8.176], [3.448, 2.837, 8.921], [7.683, 5.137, 8.583], [6.543, 5.819, 13.39], [4.848, 4.446, 7.305], [6.923, 8.059, 5.827], [3.56, 4.6, 5.051], [10.191, 6.511, 9.417], [7.338, 2.32, 11.353], [0.083, 6.417, 7.816], [1.806, 9.705, 9.164], [8.781, 2.547, 7.776], [3.477, 8.909, 12.93], [0.82, 6.022, 10.442], [8.639, 8.739, 10.838], [3.547, 6.641, 14.237], [0.452, 0.403, 5.649], [2.091, 2.092, 11.63], [10.4, 6.648, 6.205], [6.131, 1.59, 6.33], [1.033, 0.275, 13.119], [4.924, 7.681, 9.358], [1.228, 3.154, 5.254], [4.502, 1.157, 15.254], [7.602, 1.926, 6.889], [0.953, 1.858, 6.215], [2.12, 8.157, 16.534], [5.069, 4.354, 5.698], [8.78, 5.744, 9.603], [5.366, 10.079, 10.444], [6.967, 4.8, 12.199], [2.431, 1.623, 6.825], [10.278, 2.245, 7.269], [0.932, 0.961, 11.67], [8.569, 1.439, 10.729], [3.51, 1.493, 8.017], [5.62, 2.829, 5.378], [5.017, 1.381, 7.483], [4.085, 7.445, 12.897], [6.433, 3.709, 11.089], [8.871, 6.285, 5.719], [3.547, 7.095, 9.878], [1.181, 10.231, 10.576], [7.275, 6.494, 6.06], [3.409, 6.775, 11.502], [3.98, 5.085, 14.71], [2.263, 4.556, 7.315], [8.531, 4.134, 7.644], [7.22, 8.112, 10.4], [10.399, 9.663, 6.582], [6.222, 5.468, 5.305], [3.064, 0.186, 8.826], [1.342, 0.923, 15.618], [7.186, 9.444, 6.641], [0.53, 0.529, 20.836], [3.735, 9.351, 24.431], [6.865, 8.513, 17.209], [8.906, 6.826, 20.304], [8.971, 1.704, 22.43], [7.231, 6.911, 24.386], [7.237, 9.353, 24.434], [5.482, 2.952, 24.014], [5.668, 4.439, 19.932], [7.234, 0.293, 22.909], [8.686, 5.468, 18.836], [5.532, 3.652, 18.006], [3.733, 1.658, 24.381], [5.383, 1.17, 19.957], [3.737, 5.538, 22.908], [8.984, 9.674, 22.62], [0.589, 8.085, 20.088], [3.732, 4.101, 24.439], [3.466, 0.444, 20.768], [1.977, 1.698, 22.428], [0.237, 4.098, 24.443], [8.979, 6.952, 22.428], [5.486, 9.675, 22.616], [8.989, 7.971, 18.555], [3.52, 2.295, 15.956], [7.349, 8.167, 20.452], [1.909, 2.461, 20.444], [7.142, 5.629, 20.874], [3.286, 8.067, 19.936], [5.487, 8.203, 24.006], [5.48, 1.701, 22.426], [2.029, 6.36, 20.13], [7.232, 4.102, 24.443], [8.734, 1.79, 20.177], [9.644, 6.411, 16.195], [0.227, 1.656, 24.384], [8.981, 2.952, 24.018], [0.443, 8.291, 17.831], [5.486, 4.422, 22.624], [4.015, 5.725, 20.778], [7.234, 5.541, 22.914], [5.741, 6.325, 18.831], [8.945, 2.68, 18.317], [1.988, 8.2, 24.006], [0.238, 5.535, 22.911], [7.516, 9.532, 18.893], [-0.035, 3.008, 20.425], [1.993, 6.947, 22.422], [7.227, 1.659, 24.386], [3.741, 6.908, 24.379], [8.986, 4.426, 22.631], [1.861, 9.634, 20.304], [3.734, 0.289, 22.906], [3.561, 3.0, 17.817], [6.83, 0.951, 18.327], [2.126, 4.371, 19.478], [0.166, 5.696, 20.791], [0.243, 6.906, 24.378], [1.189, 6.378, 18.224], [1.986, 4.42, 22.621], [8.985, 8.204, 24.011], [4.104, 2.958, 20.116], [5.45, 9.474, 19.475], [0.235, 9.347, 24.437], [5.363, 7.556, 20.349], [7.118, 2.462, 17.009], [9.253, 0.184, 18.922], [1.982, 9.672, 22.617], [0.233, 0.288, 22.911], [1.983, 2.951, 24.014], [3.902, 1.303, 13.747], [5.487, 6.95, 22.422], [6.881, 2.843, 20.232], [7.648, 4.39, 16.425], [4.889, 3.365, 11.281], [1.891, 2.46, 14.209], [6.002, 1.645, 15.564], [0.018, 4.318, 18.514], [0.913, 7.924, 11.788], [7.286, 0.375, 20.783], [8.769, 2.055, 15.805], [3.939, 9.419, 17.741], [0.259, 3.775, 13.642], [7.826, 6.26, 14.242], [3.441, 4.877, 16.207], [9.222, 8.13, 14.508], [0.909, 7.761, 14.049], [-0.132, 1.043, 17.123], [2.089, 9.385, 14.743], [9.234, 4.196, 14.992], [9.208, 8.448, 12.297], [1.502, 6.116, 15.781], [10.115, 9.44, 16.358], [1.568, -0.594, 18.382], [4.255, 1.198, 18.236], [0.471, 3.804, 16.36], [5.571, 4.995, 14.436], [2.685, 4.309, 11.357], [4.395, 1.119, 11.59], [7.571, 6.534, 17.154], [4.11, -0.354, 15.685], [3.12, 4.23, 13.622]]}, "run_times": ["melt and quench of 2 cells with the learned potential PET-MAD, 64 runs (174 atoms): 2,897 to 6,172 s each on 4 vCPUs (AMD EPYC, Intel Xeon).", "r²SCAN relaxation, 128 runs (174 atoms): 492 to 6,508 s each on 16 vCPUs (AMD EPYC, Intel Xeon).", "HSE06 single point, 3 runs (174 atoms): 1,021 to 1,399 s each on 16 vCPUs (Intel Xeon)."]}